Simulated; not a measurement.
{"formula": "Mg6CdZnO8", "space_group": "P4/mmm", "property": "Seebeck coefficient against doping and temperature", "of": {"carriers": "holes"}, "method": {"name": "Boltzmann equation at a constant relaxation time, on r²SCAN's bands with spin–orbit coupling", "program": "The DFT code and BoltzTraP2 26.3.1", "known_error": "In our only tests with gaps over 1 eV in r²SCAN, on three oxides and TiCoSb, whose gaps reach 2.2 eV, it fell short of all 14 measured coefficients, typically by a third. Our checks add no k-points between the lines that a note describes, so a value can occasionally be off by several times what they show, above all where many bands cross near an edge, as in a supercell."}, "notes": ["Each mass is that of one parabolic band with as many holes and the same conductivity or Seebeck coefficient.", "While one sign of carrier conducts, the coefficient depends on how the relaxation time changes with energy, and not on its length. The second set of values has scattering in proportion to the density of states, which in doped crystals missed measurements by more, nearly always falling short, and sometimes had the wrong sign.", "Doping only moves the Fermi level in the static crystal's bands, which is crude at 10²¹ per cm³. Phonon drag and polarons are left out, and whether the crystal can be so doped or so heated isn't calculated.", "The remaining notes are on the crystal's structure and ground state.", "The gap of an oxide of Zn, Cd, In or tetravalent Sn in r²SCAN is often half the real one."], "caution": "Some of these results are doubtful; see the notes after them.", "structure": {"cell": {"a": 4.32, "c": 8.57}, "sites": [["Mg", "1a", 0, 0, 0], ["Mg", "1b", 0, 0, 0.5], ["Mg", "4i", 0, 0.5, 0.2565], ["Cd", "1c", 0.5, 0.5, 0], ["Zn", "1d", 0.5, 0.5, 0.5], ["O", "2e", 0, 0.5, 0.5], ["O", "2f", 0, 0.5, 0], ["O", "2g", 0, 0, 0.25], ["O", "2h", 0.5, 0.5, 0.2651]], "relaxed_in": "r²SCAN", "starting_structure": "a calculated one from the Materials Project"}, "values": {"net_doping_per_cm3": [1e+18, 1e+19, 1e+20, 1e+21], "seebeck_coefficient_microvolt_per_K": {"300 K": [516, 318, 123, 29], "600 K": [576, 377, 180, 61], "900 K": [616, 418, 222, 92]}, "seebeck_coefficient_with_scattering_by_density_of_states_microvolt_per_K": {"300 K": [513, 315, 120, -32], "600 K": [568, 369, 170, -17], "900 K": [595, 397, 197, 7]}, "seebeck_coefficient_by_axis_microvolt_per_K": {"a": {"300 K": [516, 318, 123, 20], "600 K": [575, 377, 180, 45], "900 K": [613, 414, 218, 72]}, "c": {"300 K": [null, null, null, 208], "600 K": [1170, 969, 737, 248], "900 K": [1044, 844, 624, 258]}}, "conductivity_over_relaxation_time_1e18_per_ohm_m_s": {"300 K": [0.043, 0.43, 4.2, 31], "600 K": [0.041, 0.41, 4.1, 31], "900 K": [0.039, 0.39, 3.9, 31]}, "conductivity_over_relaxation_time_by_axis_1e18_per_ohm_m_s": {"a": {"300 K": [0.064, 0.64, 6.3, 44], "600 K": [0.062, 0.62, 6.1, 43], "900 K": [0.059, 0.59, 5.7, 42]}, "c": {"300 K": [null, null, null, 4.3], "600 K": [9.4e-05, 0.00098, 0.015, 7.3], "900 K": [0.001, 0.01, 0.13, 10]}}, "fermi_level_below_the_valence_band_top_eV": {"300 K": [-0.1, -0.04, 0.04, 0.38], "600 K": [-0.24, -0.12, 0.02, 0.36], "900 K": [-0.4, -0.22, -0.02, 0.33]}, "conductivity_mass_in_electron_masses": {"300 K": [0.66, 0.66, 0.67, 0.91], "600 K": [0.68, 0.68, 0.69, 0.9], "900 K": [0.71, 0.72, 0.73, 0.9]}, "seebeck_mass_in_electron_masses": {"300 K": [1.2, 1.2, 1.0, 0.97], "600 K": [0.95, 0.94, 0.87, 1.0], "900 K": [0.86, 0.86, 0.83, 1.1]}, "highest_power_factor_over_relaxation_time_1e10_W_per_m_K2_s": {"300 K": 6.9, "600 K": 13, "900 K": 26}, "doping_at_that_power_factor_per_cm3": {"300 K": 6e+19, "600 K": 1e+20, "900 K": 1e+21}, "seebeck_coefficient_at_that_power_factor_microvolt_per_K": {"300 K": 170, "600 K": 171, "900 K": 92}, "with_a_coefficient_of_at_least_100_microvolt_per_K": {"highest_power_factor_over_relaxation_time_1e10_W_per_m_K2_s": {"900 K": 21}, "doping_at_that_power_factor_per_cm3": {"900 K": 2e+20}, "seebeck_coefficient_at_that_power_factor_microvolt_per_K": {"900 K": 158}}, "gap_of_these_bands_eV": 2.07}, "ground_state": {"method": "r²SCAN", "program": "dft", "energy_above_hull_meV_per_atom": 79, "magnetic_order": "none"}, "notes_on_the_results": {"notes": ["The bands have a gap of 2.07 eV, against a gap of 2.07 eV without spin–orbit coupling.", "Within 0.3 eV of their top, the valence bands have maxima at M (one valley). Valleys with a barrier of under 15 meV between them count as one. Where two bands cross, the interpolation can make the crossing look like a valley.", "The sums count the calculated bands' states within 1.2 eV of the band edges, with BoltzTraP2's limit on the Fermi function's argument (fd._FD_XMAX) set to 60. For the second set, our script finds the mean squared velocity at each energy in bins of 0.005 meV, on up to eight randomly shifted k-meshes.", "BoltzTraP2 interpolated the bands from 297 k-points that symmetry leaves distinct, and misses further points near the edges by about 1 meV. The crystal's lattice planes lie up to 8.6 Å apart, so each k-point near a band edge was put on a line of 12 across the zone, at right angles to those planes. As a check, the sums were repeated with lines of half as many, and with a Fourier series that is smoother from one line to the next, each time with other random shifts. That changes the given tables of Seebeck coefficients and conductivities by 3% or less, with a coefficient's size taken as at least 86 μV/K and at most 500. Any that it changes by over 5%, or doesn't give, is null, as is an axis's coefficient wherever its conductivity is. So is any mass or power factor that rests on one, or itself changes by over 10%, or whose best doping isn't settled.", "The values without an axis are for grains of all orientations side by side. It can conduct under 5% as well along c as it does at best, so the coefficient there is of little use.", "The highest power factor is sought among the dopings of 10¹⁷ to 10²¹ per cm³ that give the coefficient the carriers' own sign, and leave the Fermi level within 0.5 eV of the gap. At 900 K it is still rising at one of those limits. At 900 K its coefficient is under 100 μV/K in size, so the carriers' own conduction of heat would leave a poor thermoelectric."]}, "run_times": {"this_property": ["r²SCAN+SOC single point with band energies, 3 runs (16 atoms, 64 k-points): from 12 s (bands at 32 k-points) to 21 s (bands at 88 k-points) on 16 vCPUs (AMD EPYC), summing to 47 s.", "r²SCAN+SOC single point with band energies (16 atoms, 64 k-points, bands at 152 k-points): 34 s on 16 vCPUs (Intel Xeon).", "BoltzTraP2, band interpolation and Boltzmann transport, 3 runs (16 atoms, 4 bands): from 5 s (297 irreducible k-points) to 10 s (217 irreducible k-points) on 4 vCPUs (AMD EPYC), summing to 23 s.", "BoltzTraP2, band interpolation and search for valleys (16 atoms, 4 bands, 151 irreducible k-points): 2 s on 4 vCPUs (Intel Xeon).", "Together these used 23 vCPU-minutes."]}}